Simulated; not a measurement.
{"formula": "InN", "space_group": "Fm-3m", "property": "band gap", "method": {"name": "HSE06, without phonons or spin–orbit coupling, but for the values that name the coupling", "program": "dft"}, "notes": ["The remaining notes are on the crystal's structure and ground state.", "A real form can lie above another if it is made at high pressure or temperature. DFT can also misrank two forms, as r²SCAN puts rutile above anatase, and hcp Co above bcc."], "caution": "The crystal's structure or ground state is in some doubt; see the notes after the results.", "values": {"band_gap_eV": 0.96, "gap_type": "indirect", "valence_top_at": "L", "conduction_bottom_at": "Γ", "least_direct_gap_eV": 1.83, "least_direct_gap_at": "Γ", "band_gap_with_spin_orbit_eV": 0.95}, "measured": ["Measured on InN (P63mc): band gap 0.7 eV (approximate).", "Measured on InN (P63mc): band gap 0.7 eV (photoluminescence).", "Measured on InN (phase not stated): band gap 0.7 eV (approximate, revised value).", "Measured on InN (wurtzite, P63mc): band gap 0.7 eV (298 K, approximate)."], "structure": {"cell": {"a": 4.655}, "sites": [["In", "4a", 0, 0, 0], ["N", "4b", 0.5, 0.5, 0.5]], "relaxed_in": "r²SCAN", "starting_structure": "a calculated one from the Materials Project"}, "ground_state": {"method": "r²SCAN", "program": "dft", "energy_above_hull_meV_per_atom": 169, "band_gap_eV": 0.42, "magnetic_order": "none"}, "notes_on_the_results": {"notes": ["The gap with spin–orbit coupling is HSE06's, less the 0.01 eV that the coupling takes from the gap in r²SCAN on this structure.", "The remaining notes are on the crystal's structure and ground state.", "The crystal lies 169 meV per atom above another structure of this formula, a measured one (COD 1010169) in space group P6_3mc."], "on_the_method": {"known_error": "In our tests on 27 semiconductors to which it gave under 1 eV, HSE06 missed the measured gap by 0.2 eV on average."}}, "run_times": {"this_property": ["HSE06 single point with band energies (2 atoms, 8×8×8 k-mesh, bands at 2 k-points): 13 s on 16 vCPUs (AMD EPYC).", "r²SCAN+SOC single point with band energies (2 atoms, 8×8×8 k-mesh, with a search for the band edges over many further k-points): 4 s on 4 vCPUs (AMD EPYC).", "Together these used 3.7 vCPU-minutes.", "Of these, the runs added for a study of the band edges with spin–orbit coupling (methods run: r²SCAN+SOC) used 16 vCPU-seconds.", "A calculation may also rest on runs that weren't added for it."]}}